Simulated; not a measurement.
{"formula": "CdAs2", "space_group": "P2_1/c", "property": "Bader charges", "method": {"name": "r²SCAN+rVV10, with Bader's analysis of the density", "program": "our DFT code", "known_error": "In our tests on over 100 crystals, our DFT code's and VASP's mean charges of an element differed by 0.01 e in the median, and by about 0.3 e at most, in perchlorates, where our DFT code's match a calculation with all the electrons."}, "notes": ["A Bader charge is not an oxidation state: in a salt it's usually smaller, and in an alloy it also counts how the atoms share the space.", "Our own script averages the atoms' charges, and gives any maximum of the density on a bond between two like atoms of a non-metal or metalloid to those atoms."], "caution": "The crystal's structure or ground state is in some doubt; see the notes after the results.", "values": {"mean_charges_e": {"Cd": 0.55, "As": -0.27}, "mean_basin_volumes_Å3": {"Cd": 24.4, "As": 28.3}}, "structure": {"cell": {"a": 9.915, "b": 7.981, "c": 8.391, "beta": 102.24}, "sites": [["Cd", "4e", 0.0718, 0.2465, 0.3889], ["Cd", "4e", 0.3924, 0.6008, 0.2264], ["As", "4e", 0.0872, 0.7396, 0.9001], ["As", "4e", 0.2359, 0.5162, 0.4412], ["As", "4e", 0.2476, 0.5083, 0.9283], ["As", "4e", 0.3741, 0.567, 0.7145]], "relaxed_in": "r²SCAN+rVV10", "starting_structure": "a guess, made by putting other elements into another crystal's structure, and relaxing or resizing it with learned potentials"}, "ground_state": {"method": "r²SCAN+rVV10", "program": "our DFT code", "energy_above_hull_meV_per_atom": 24, "magnetic_order": "none"}, "notes_on_the_results": {"notes": ["The remaining notes are on the crystal's structure and ground state.", "The crystal lies 24 meV per atom above another structure of this formula, one from the Materials Project in space group I4_122.", "In r²SCAN+rVV10, a gap as narrow as this crystal's is often half the real one, or less."]}, "run_times": {"this_property": ["Our DFT code, r²SCAN+rVV10 single point with Bader charges (24 atoms, 60 k-points): 38 s on 16 vCPUs (AMD EPYC)."]}}